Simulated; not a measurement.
{"title": "A matched pair for the selective deposition of Ru: Ru(tmm)(CO)₃, with IiPr as the inhibitor, on Ru(0001) and on SiOCH", "precursor": "Ru(tmm)(CO)₃ [tricarbonyl(trimethylenemethane)ruthenium]", "inhibitor": "IiPr [1,3-diisopropylimidazol-2-ylidene]", "series": ["Selective deposition: Ru(tmm)(CO)₃ [tricarbonyl(trimethylenemethane)ruthenium], after each inhibitor, on two surfaces. The first is bare Ru(0001), and the second is methylated amorphous SiO₂ (a model of SiOCH), with 2.8 Si–CH₃ and 1.4 OH per nm²"], "method": "Plane-wave PAW DFT, on periodic slabs. Learned potentials quenched any glass and proposed the poses and paths, and r²SCAN+rVV10 refined the lowest, so it gives the structures, bond lengths and charges. The other functionals' energies are single points on those structures, with hybrids only where the slab has a gap. A lower pose or path may exist, and only a few sorts of first reaction were searched. On a layer those were up to three sorts at what is left of the surface, and one attack on the inhibitor.", "known_errors": "Such calculations failed our test of whether they predict a measured selectivity. A kinetic rule, which we fixed beforehand, turned their energies into a call of growth on one surface, on the other, or with no selectivity. It was right for 22 of 50 published cases (44%), where always saying “no selectivity” is right for 25. Of the 25 selective cases it got 6 and had 3 backwards, and it called 9 of the other 25 selective. Where all the functionals agreed it was right for 19 of 38. On 24 further cases it got 11, as does that same guess. This tests the slabs, the energies and that rule together, and says nothing of any one energy's accuracy. The simpler comparisons of rates that are given here weren't tested themselves, and neither they nor the methods' agreement should be read as a forecast of whether or where a film grows. Each surface is one small, ideal patch, which is taken to stay as it is. A rate is that of the most reactive site that was found, however scarce, so a face with few such sites can seem as reactive as one with many. Steps, grain boundaries, dirt, later reactions, the precursor's decomposition in the gas and the growth of nuclei are left out, so a ratio of first steps' rates isn't a film's selectivity. This method's transition states missed our check against measurements: r²SCAN+rVV10 put 18 of 19, mostly of small molecules on silicon and metals, lower against the gas than experiments do, and was off by 0.38 eV on average (76% of their mean size, or 3.7 decades in a rate at 250 °C), and rev-vdW-DF2 by 0.30 eV (59%). A second check judged r²SCAN+rVV10's mean errors by pass marks that we fixed beforehand. Its measurements are mostly of small molecules, and its desorptions mostly of weakly bound ones, near 200 K. The 55 free-energy barriers to desorption from metals were 22% off, mostly too high, which passes, but is no better than guessing one value for all (rev-vdW-DF2 was 30% off, mostly too low, and misses). Without Au and Ag r²SCAN+rVV10's error is 32%, which would miss. The 31 on bare oxides and graphite were 18% off, which passes (rev-vdW-DF2 was 29% off, and misses). The 20 prefactors of desorption were 1.5 decades off, mostly too high, which only just passes, but is no better than guessing one value for all. The 16 free-energy barriers to a first reaction on metals were 26% off, mostly too low, which misses (rev-vdW-DF2 was 26% off, mostly too low, and misses). The 14 free-energy barriers to a layer's decomposition on metals were 51% off, mostly too high, which misses, and is no better than guessing one value for all (rev-vdW-DF2 was 50% off, and misses). The worst was four times too high, in a perfect layer that left its fragments no free site, and 3 more layers gave no value. The 10 chances that a precursor reacts at a collision were 4.2 decades off, too high in 8, which misses, and is no better than guessing one value for all (rev-vdW-DF2 was 4.0 decades off, too high in 8, and misses). About half of those references are our estimates from the dose that saturates a face, whereas the calculation is for its best site. The 12 chances that H₂ or CH₄ reacts at a collision with a metal were 1.6 decades off, too high in 12, which passes (rev-vdW-DF2 was 1.0 decades off, too high in 10, and passes). The 43 full layers' densities were 27% off, which misses. On metals the outcome was right for 42 of 43 molecules that react on heating, and 18 of 27 that leave whole, which misses. Another 5 of its slowest cases hadn't ended. No rate was checked for a precursor of Mo, Ru or Hf, on a native oxide, or for any precursor on a layer. The SiOCH slab may not be in its lowest form. ", "definitions": "Energies are electronic ones, in eV, with no zero-point term. A binding energy, a top and a reaction energy count from the surface and the molecule apart, and are negative where they lie lower. A reaction's top is its highest saddle, or what stands in for one, and its products may lie higher still. Its barrier is that top above the whole molecule's bound state, as it's given. No barrier was searched between that state and the gas or a path's start, so the desorption barrier is taken as the binding's size. A reaction's values are those of the site where its path was followed, and its product may lie lower at another. A table of the fastest reaction's rates takes each method's own fastest at each temperature. But on a layer each reaction's way in from the gas was followed too, and gives the top where it's the harder step. A star marks what is bound to the surface, and ·H a molecule or ligand that has taken up a hydrogen.", "rates": {"about": "Rates are by transition-state theory, from each named method's energies on r²SCAN+rVV10's structures, with a value for each temperature. The spread is the range of the methods' logarithms. rev-vdW-DF2 and optB88-vdW are close kin, so their agreement shows little. Gases are ideal, with their translation, rigid rotation, symmetry number and spin. Calculated vibrations are r²SCAN+rVV10's harmonic ones, of the whole molecule and of the surface's light atoms that it engages. A small imaginary one counts as real, and any under 50 cm⁻¹ is raised to that. Estimated vibrations come from a rule of ours, which turns a gas's rigid motions into soft vibrations and is fitted to calculated ones, so their prefactors are only typical ones. On 919 calculated states, most of them outside that fit, it misses the free energy's thermal part by 12% on average (about 13-fold in a rate at 280 °C), and by far more with bulky ligands, so it's shifted to match a like calculated state where there is one. For a bulky precursor that is bonded or reacting on an insulator's layer, that shift instead comes from fits of ours to how tightly its structure is held, made on about 4,000 calculated states. With each face left out in turn, they miss those states' thermal part by 5% on average (about threefold in a rate at 250 °C). They're less sure in the most crowded states, and at a top that is no saddle. On a conductor's layer the same fits are used, and are less sure, since they were made on insulators. They're corrected there by half of their mean miss on the clean face, for that precursor or else for others. Every site is taken to cover 0.2 nm², to match the calculated one, to ignore its neighbours and to trap each molecule that strikes it while it's empty. Desorption follows from that by detailed balance. “At once” marks a constant over kT/h, about 10¹³ s⁻¹, where this theory fails and no spread is given. A reaction's rate is how fast an unreacted site is converted for good, if that were its only reaction. A product can fall back until its by-product leaves, or until a further step uses it up, which is assumed to take a second. Only the time that a site spends unreacted is counted, so a rate can exceed that step's. A reaction with no barrier, whose product lies below the bound molecule, is taken straight from the gas, with no wait as that molecule, so its rate is an upper limit. An H atom that splits off an arriving molecule on a metal is assumed not to return. The rate includes the wait for a molecule, so it can't exceed the collisions, and methods that all reach that limit may still differ on the barrier. Tunnelling, other conformers and a weakly bound molecule's free gliding are left out, so the spread isn't the whole error. These are single steps on an ideal face, and not rates of growth.", "celsius": [150, 250, 350], "pressures_Pa": {"precursor": 10, "inhibitor": 100}}, "surfaces": {"Ru(0001)": {"is": "bare Ru(0001)", "work_function_eV": {"r²SCAN+rVV10": 5.15}}, "SiOCH": {"is": "methylated amorphous SiO₂ (a model of SiOCH), with 2.8 Si–CH₃ and 1.4 OH per nm²", "note": "This is one patch of 1.5 nm² of one glass, whose sites differ from each other and from other patches'. It has strained small rings, and hollows about 5 Å deep. Its methyls are all on top, where a real low-k film also has them inside, and often pores.", "slab's_band_edges_from_the_vacuum_eV": {"r²SCAN+rVV10": {"highest_filled": -7.73, "lowest_empty": -1.43}, "HSE06-D3(BJ)": {"highest_filled": -8.57, "lowest_empty": -1.24}}}}, "precursor_on_the_clean_surfaces": {"Ru(0001)": {"doubts": ["Some of these results are doubtful; see the notes after them."], "whole_molecule": {"held_by": "10 bonds between its C and the face's Ru, 3 bonds between its Ru and the face's Ru and 1 bond between its O and the face's Ru", "shortest_distances_Å": {"its C to the face's Ru": 2.0, "its Ru to the face's Ru": 2.66, "its O to the face's Ru": 2.19}, "its_most_stretched_bond": "Ru–C, by 61%", "bader_charge_of_the_bound_molecule_e": -1.39, "binding_energy_eV": {"r²SCAN+rVV10": -4.17, "rev-vdW-DF2": -3.54, "optB88-vdW": -3.2, "spread": "0.97 eV (23%)"}, "vibrations": "calculated", "desorption": {"log10_prefactor_per_second_at_250_C": 18.9, "log10_rate_constant_per_second": {"r²SCAN+rVV10": [-32.3, -22.5, -15.8], "rev-vdW-DF2": [-24.7, -16.3, -10.7], "optB88-vdW": [-20.7, -13.1, -8.0], "spread": [11.6, 9.4, 7.8]}}}, "fastest_reaction_by_r²SCAN+rVV10_at_250_C": {"equation": "Ru(tmm)(CO)₃ → C₇H₅O₃Ru* + H*, by C–H scission", "doubts": ["Its top is the highest structure on the lowest way through all that DFT's search calculated, and may be no true saddle.", "Some of these results are doubtful; see the notes after them."], "sort": "scission of one of its C–H bonds", "lengths_at_its_top_Å": {"C–H, parting": 1.57}, "bader_charge_of_the_gas's_atoms_at_its_end_e": -1.74, "reaction_energy_eV": {"r²SCAN+rVV10": -4.55, "rev-vdW-DF2": -3.88, "optB88-vdW": -3.49, "spread": "1.06 eV (23%)"}, "vibrations": "calculated", "log10_prefactor_per_second_at_250_C": 13.1, "notes_on_the_results": {"doubts": ["An approximate top stands in for its transition state, so its rate is rough."]}}, "other_reactions": [{"equation": "Ru(tmm)(CO)₃ → Ru(tmm)(CO)₂* + CO*", "doubts": ["Some of these results are doubtful; see the notes after them."], "r²SCAN+rVV10": {"reaction_energy_eV": -4.26}, "notes_on_the_results": {"doubts": ["At 250 °C its product mostly falls back.", "Its top has no imaginary vibration among the atoms that were moved, so it's very flat, or needs more of the face to move.", "Its reaction energy is that of a lower form of the product, to which no way was calculated."]}}], "notes_on_the_results": {"doubts": ["The bound molecule has a bond far longer than in the gas (Ru–C, by 61%), so it's only loosely called whole. Its binding, and the barriers that count from it, are those of a molecule that has already opened or partly come apart."]}}, "SiOCH": {"cell": "1.45 nm², 109 atoms before the gas, 1×1 k-points and 540 eV", "whole_molecule": {"held_by": "1 hydrogen bond between its O and the face's H", "shortest_distances_Å": {"its O to the face's H": 2.1}, "bader_charge_of_the_bound_molecule_e": 0.0, "binding_energy_eV": {"r²SCAN+rVV10": -0.62, "rev-vdW-DF2": -0.55, "optB88-vdW": -0.78, "HSE06-D3(BJ)": -0.7, "ωB97M-V": -0.64, "spread": "0.23 eV (37%)"}, "vibrations": "calculated", "desorption": {"log10_prefactor_per_second_at_250_C": 17.4, "log10_rate_constant_per_second": {"r²SCAN+rVV10": [11.4, 12.6, "at once"], "rev-vdW-DF2": [12.3, "at once", "at once"], "optB88-vdW": [9.5, 11.0, 12.0], "HSE06-D3(BJ)": [10.5, 11.8, 12.7], "ωB97M-V": [11.2, 12.4, "at once"], "spread": [2.8, null, null]}}}, "fastest_reaction_by_r²SCAN+rVV10_at_250_C": {"equation": "O–H* + Ru(tmm)(CO)₃ → O–Ru(CO)₃(tmm·H)*", "doubts": ["Some of these results are doubtful; see the notes after them."], "sort": "addition of the face's O–H to its tmm ligand and its Ru", "lengths_at_its_top_Å": {"O–H, parting": 0.99, "H–C, forming": 1.87, "Ru–O, forming": 2.7}, "bader_charge_of_the_gas's_atoms_at_its_end_e": 0.73, "reaction_energy_eV": {"r²SCAN+rVV10": -0.94, "rev-vdW-DF2": -0.77, "optB88-vdW": -1.09, "HSE06-D3(BJ)": -0.95, "ωB97M-V": -1.05, "spread": "0.32 eV (34%)"}, "vibrations": "calculated", "log10_prefactor_per_second_at_250_C": 13.0, "notes_on_the_results": {"doubts": ["By r²SCAN+rVV10 at 250 °C its product mostly falls back, so its rate rests on the assumed further step, and would be higher if that is quicker.", "Its saddle is very loose, or another motion's.", "Its reaction energy is that of a lower form of the product, to which no way was calculated."]}}, "other_reactions": [{"equation": "Ru(tmm)(CO)₃ → Ru(tmm)(CO)₂* + CO", "r²SCAN+rVV10": {"reaction_energy_with_the_by_product_in_the_gas_eV": 1.17}}]}}, "inhibitor_on_the_clean_surfaces": {"Ru(0001)": {"doubts": ["Some of these results are doubtful; see the notes after them."], "whole_molecule": {"held_by": "2 bonds between its N and the face's Ru and 5 bonds between its C and the face's Ru", "shortest_distances_Å": {"its N to the face's Ru": 2.07, "its C to the face's Ru": 2.13}, "its_most_stretched_bond": "C–N, by 8%", "bader_charge_of_the_bound_molecule_e": -0.58, "binding_energy_eV": {"r²SCAN+rVV10": -3.28, "rev-vdW-DF2": -2.8, "optB88-vdW": -2.68, "spread": "0.60 eV (18%)"}, "vibrations": "calculated", "desorption": {"log10_prefactor_per_second_at_250_C": 19.9, "log10_rate_constant_per_second": {"r²SCAN+rVV10": [-19.7, -12.1, -7.0], "rev-vdW-DF2": [-14.0, -7.5, -3.1], "optB88-vdW": [-12.4, -2.0]}}}, "fastest_reaction_by_r²SCAN+rVV10_at_250_C": {"equation": "IiPr → C₉H₁₅N₂* + H*, by C–H scission", "doubts": ["Some of these results are doubtful; see the notes after them."], "sort": "scission of one of its C–H bonds", "lengths_at_its_top_Å": {"C–H, parting": 1.54}, "bader_charge_of_the_gas's_atoms_at_its_end_e": -1.13, "reaction_energy_eV": {"r²SCAN+rVV10": -3.47, "rev-vdW-DF2": -2.94, "optB88-vdW": -2.66, "spread": "0.81 eV (23%)"}, "vibrations": "calculated", "log10_prefactor_per_second_at_250_C": 13.2, "notes_on_the_results": {"doubts": ["By r²SCAN+rVV10 at 250 °C its H could return within a second, so its rate holds only if that H is carried off.", "On its path the molecule comes near its periodic image, so the values include that contact.", "Its reaction energy is that of a lower form of the product, to which no way was calculated."]}}, "notes_on_the_results": {"doubts": ["The bound molecule comes within 2.9 Å of its periodic image, so its energy includes that contact."]}}, "SiOCH": {"cell": "1.45 nm², 109 atoms before the gas, 1×1 k-points and 540 eV", "whole_molecule": {"held_by": "1 bond between its C and the face's Si", "shortest_distances_Å": {"its C to the face's Si": 1.98}, "bader_charge_of_the_bound_molecule_e": 0.09, "binding_energy_eV": {"r²SCAN+rVV10": -0.94, "rev-vdW-DF2": -0.86, "optB88-vdW": -1.13, "HSE06-D3(BJ)": -1.01, "ωB97M-V": -0.96, "spread": "0.27 eV (29%)"}, "vibrations": "calculated", "desorption": {"log10_prefactor_per_second_at_250_C": 18.6, "log10_rate_constant_per_second": {"r²SCAN+rVV10": [9.1, 10.9, 12.1], "rev-vdW-DF2": [10.0, 11.7, 12.8], "optB88-vdW": [6.8, 9.0, 10.6], "HSE06-D3(BJ)": [8.3, 10.3, 11.6], "ωB97M-V": [8.8, 10.7, 12.0], "spread": [3.2, 2.7, 2.2]}}}, "fastest_reaction_by_r²SCAN+rVV10_at_250_C": {"equation": "O–H* + IiPr → O* and (IiPr·H)*", "doubts": ["Some of these results are doubtful; see the notes after them."], "sort": "protonation of its carbene by the face's O–H", "bader_charge_of_the_gas's_atoms_at_its_end_e": 0.53, "reaction_energy_eV": {"r²SCAN+rVV10": -1.57, "rev-vdW-DF2": -1.55, "optB88-vdW": -1.92, "HSE06-D3(BJ)": -1.64, "ωB97M-V": -1.56, "spread": "0.37 eV (24%)"}, "vibrations": "calculated", "notes_on_the_results": {"doubts": ["No barrier was found on the path to its product. By r²SCAN+rVV10 at 250 °C its product mostly falls back, so its rate rests on the assumed further step, and would be higher if that is quicker."]}}}}, "inhibitor_layers": {"Ru(0001)": {"form": "a layer of C₉H₁₅N₂ from IiPr, held by N–Ru and C–Ru bonds (IiPr → C₉H₁₅N₂* + ½ H₂)", "doubts": ["Some of these results are doubtful; see the notes after them."], "molecules_in_the_cell": 3, "molecules_per_nm2": 1.9, "height_Å": 5.0, "bonds_to_the_face": {"N–Ru": {"for_each_molecule": 2.0, "mean_Å": 2.21}, "C–Ru": {"for_each_molecule": 4.3, "mean_Å": 2.23}}, "share_of_the_face_hidden_from_above": 0.93, "widest_opening_from_above_Å": 1.7, "widest_opening_with_one_missing_Å": 6.1, "energy_of_adding_the_first_eV": {"r²SCAN+rVV10": -2.81, "rev-vdW-DF2": -2.4, "optB88-vdW": -2.32, "spread": "0.49 eV (17%)"}, "notes_on_the_results": {"doubts": ["The program warned of the cell with 4 molecules (density in vacuum)."]}}, "SiOCH": {"form": "a layer of C₉H₁₇N₂ from IiPr, in place of some of the face's H (IiPr + H* → C₉H₁₇N₂*)", "doubts": ["Some of these results are doubtful; see the notes after them."], "molecules_in_the_cell": 1, "molecules_per_nm2": 0.7, "height_Å": 3.5, "share_of_the_face_hidden_from_above": 0.36, "widest_opening_from_above_Å": 7.6, "face's_protons_left_in_the_cell": {"O–H": 1}, "energy_of_adding_the_first_eV": {"r²SCAN+rVV10": -1.56, "rev-vdW-DF2": -1.56, "optB88-vdW": -1.92, "HSE06-D3(BJ)": -1.64, "ωB97M-V": -1.56, "spread": "0.36 eV (23%)"}, "notes_on_the_results": {"doubts": ["The layer that we call full hides 36% of the face, not counting the face's own groups, and has an opening 7.6 Å wide. One more molecule can be added, and only our criterion on its energy stops the layer there."]}}}, "precursor_on_a_full_layer": {"Ru(0001)": {"cell": "1.57 nm², with 178 atoms in the slab and its layer, 2×2 k-points and a cutoff of 540 eV", "not_searched": ["No attack on the inhibitor was searched, since none of the usual sorts suits it and this precursor."], "whole_molecule": {"held_by": "no bond or hydrogen bond, going by distances", "shortest_distances_Å": {"its C to an inhibitor's H": 2.78}, "height_of_its_Ru_above_the_undisturbed_layer's_highest_heavy_atom_Å": 2.6, "bader_charge_of_the_bound_molecule_e": -0.03, "binding_energy_eV": {"r²SCAN+rVV10": -0.48, "rev-vdW-DF2": -0.38, "optB88-vdW": -0.59, "spread": "0.21 eV (44%)"}, "vibrations": "estimated", "desorption": {"log10_rate_constant_per_second": {"r²SCAN+rVV10": ["at once", "at once", "at once"], "rev-vdW-DF2": ["at once", "at once", "at once"], "optB88-vdW": [11.9, 13.0, "at once"]}}}, "fastest_reaction_by_r²SCAN+rVV10_at_250_C": {"equation": "Ru(tmm)(CO)₃ → C₇H₅O₃Ru* + H*, by C–H scission", "doubts": ["Some of these results are doubtful; see the notes after them."], "sort": "scission of one of its C–H bonds", "lengths_at_its_top_Å": {"C–H, parting": 1.55}, "vibrations": "estimated", "log10_prefactor_per_second_at_250_C": 11.1, "notes_on_the_results": {"doubts": ["By r²SCAN+rVV10 at 250 °C its H could return within a second, so its rate holds only if that H is carried off.", "The search took the layer to a lower form. Relaxed alone in r²SCAN+rVV10, it lies 0.09 eV lower for the reaction's top and 0.09 eV lower for the products on the surface, and those energies count from it. No barrier to the layer's change was calculated."]}}}, "SiOCH": {"note": "These take the layer as given, though r²SCAN+rVV10 doesn't show it to stay at 150 or 250 or 350 °C.", "cell": "1.45 nm², with 136 atoms in the slab and its layer, 1×1 k-points and a cutoff of 540 eV", "whole_molecule": {"held_by": "no bond or hydrogen bond, going by distances", "shortest_distances_Å": {"its C to the face's H": 2.65}, "height_of_its_Ru_above_the_undisturbed_layer's_highest_heavy_atom_Å": 0.6, "bader_charge_of_the_bound_molecule_e": 0.0, "binding_energy_eV": {"r²SCAN+rVV10": -0.55, "optB88-vdW": -0.76, "HSE06-D3(BJ)": -0.63, "ωB97M-V": -0.6}, "vibrations": "estimated", "desorption": {"log10_rate_constant_per_second": {"r²SCAN+rVV10": [12.3, "at once", "at once"], "rev-vdW-DF2": [12.8, "at once", "at once"], "optB88-vdW": [9.8, 11.3, 12.3], "HSE06-D3(BJ)": [11.4, 12.6, "at once"], "ωB97M-V": [11.7, 12.8, "at once"], "spread": [3.0, null, null]}}}, "other_reactions": [{"equation": "O–H* + Ru(tmm)(CO)₃ → O–Ru(CO)₃(tmm·H)*", "notes_on_the_results": {"doubts": ["At 250 °C its product mostly falls back."]}}]}}, "precursor_on_a_layer_with_one_molecule_missing": {"Ru(0001)": {"cell": "1.57 nm², with 152 atoms in the slab and its layer, 2×2 k-points and a cutoff of 540 eV", "not_searched": ["No attack on the inhibitor was searched, since none of the usual sorts suits it and this precursor."], "whole_molecule": {"held_by": "bonding of its C to the face's Ru, bonding of its Ru to the face's Ru and bonding of its O to the face's Ru", "shortest_distances_Å": {"its C to the face's Ru": 1.98}, "height_of_its_Ru_above_the_undisturbed_layer's_highest_heavy_atom_Å": -1.8, "bader_charge_of_the_bound_molecule_e": -1.65, "binding_energy_eV": {"r²SCAN+rVV10": -3.98, "rev-vdW-DF2": -3.35, "optB88-vdW": -3.16, "spread": "0.82 eV (21%)"}, "vibrations": "estimated", "desorption": {"log10_prefactor_per_second_at_250_C": 19.5, "log10_rate_constant_per_second": {"r²SCAN+rVV10": [-27.7, -18.6, -12.5], "rev-vdW-DF2": [-20.1, -12.5, -7.4], "optB88-vdW": [-17.9, -10.7, -5.9], "spread": [9.8, 7.9, 6.6]}}}, "fastest_reaction_by_r²SCAN+rVV10_at_250_C": {"equation": "Ru(tmm)(CO)₃ → its products* (Ru–C parted)", "doubts": ["Some of these results are doubtful; see the notes after them."], "sort": "the reaction of a pose as DFT relaxed it", "reaction_energy_eV": {"r²SCAN+rVV10": -4.19, "rev-vdW-DF2": -3.55, "optB88-vdW": -3.47, "spread": "0.72 eV (17%)"}, "vibrations": "estimated", "notes_on_the_results": {"doubts": ["No barrier was found on the path to its product, so its rate is an upper limit.", "That nothing hinders its way from the gas is the learned potential's finding alone."]}}, "other_reactions": [{"equation": "Ru(tmm)(CO)₃ → Ru(tmm)(CO)₂* + CO*", "r²SCAN+rVV10": {"reaction_energy_eV": -4.2}, "notes_on_the_results": {"doubts": ["At 250 °C its product mostly falls back.", "Its own way in had a hump, which isn't counted, since in the learned potential another pose gets to the face more easily. No path between the two was searched."]}}, {"equation": "Ru(tmm)(CO)₃ → C₇H₅O₃Ru* + H*, by C–H scission, where the product has changes beyond this equation (1 CO parted from the Ru)", "doubts": ["Some of these results are doubtful; see the notes after them."], "r²SCAN+rVV10": {"reaction_energy_eV": -4.61}, "notes_on_the_results": {"doubts": ["Other bonds changed too, or an inhibitor was pushed up, and the energies include that."]}}]}, "SiOCH": "The cell holds one molecule, so this is the clean surface."}, "comparison": {"about": "These are calculated steps on ideal slabs, and no forecast of whether or where a film grows, even where the methods agree. A rule that we built on such steps called 22 of 50 published cases of selective deposition rightly (44%), where always saying “no selectivity” gets 25. What follows comes from the same states as the rates above. The precursor's uptake is how often an empty site gains it for at least a second. Where the bound molecule stays that long, every collision is assumed to count, less any that a calculated saddle before that state turns back. Otherwise it's the collisions times the chance of its likeliest reaction that leaves its central atom there. It has a range where a product can fall back or carry that atom off, or where the whole molecule, if it ignored its neighbours, would fill most sites but leaves within a second, as the further step that uses that state up takes a second or no time. Where r²SCAN+rVV10 has a by-product leave within that second, its calculated exit is the further step, and gives no range. By our own criterion the inhibitor stays where a lone molecule takes the layer's form within 100 s at 100 Pa, and then can't return to the gas within a second. A form that loses an H to a metal, or an acidic one to a bare metallic nitride's N or a metal's adsorbed O (whose hop to the metal is assumed), stays instead unless it's over 0.2 eV uphill in free energy, with that H adsorbed or gone as H₂ at 0.1 Pa, and always where we lack the H's energy. The layer is then taken to be complete, unless heat removes one of its molecules, or takes one over the top of a scission on a metal (other than a β hydrogen's), within a second, which may only thin it, and the precursor then has no rate. Nor has it where a form that wouldn't last crosses such a top, or loses one of two fragments other than H, sooner than it returns to the gas. Otherwise, where no form stays the surface is taken to be clean, though a few molecules may still break there, and where only another form does, whose layer wasn't calculated, the precursor has no rate. A layer is full by our own cut-off on what a further molecule gains, and a missing molecule's site is as it was before the inhibitor came. Further bonds, cross-links and reactions of a molecule's leftover ligands are left out, and only a few sorts of loss were searched. A form that has given off a by-product is assumed not to return, though on a hydroxylated oxide it might, by taking a neighbouring OH's proton.", "the_inhibitor's_fate": {"Ru(0001)": {"note": "These leave out its decomposition, which has no calculated rate.", "r²SCAN+rVV10": ["stays unless it decomposes", "stays unless it decomposes", "stays unless it decomposes"], "rev-vdW-DF2": ["stays unless it decomposes", "stays unless it decomposes", "stays unless it decomposes"], "optB88-vdW": ["stays unless it decomposes", "stays unless it decomposes", "stays unless it decomposes"]}, "SiOCH": {"note": "These leave out its decomposition, which has no calculated rate.", "r²SCAN+rVV10": ["doesn't stay", "doesn't stay", "doesn't stay"], "rev-vdW-DF2": ["doesn't stay", "doesn't stay", "doesn't stay"], "optB88-vdW": ["stays", "doesn't stay", "doesn't stay"], "HSE06-D3(BJ)": ["doesn't stay", "doesn't stay", "doesn't stay"], "ωB97M-V": ["doesn't stay", "doesn't stay", "doesn't stay"]}}, "log10_of_the_precursor's_uptake_on_Ru(0001)_over_that_on_SiOCH": {"without the inhibitor": {"r²SCAN+rVV10": [11.0, 10.3, "8.9 to 11.4"], "rev-vdW-DF2": [11.2, "9.9 to 11.8", "9.0 to 12.7"], "optB88-vdW": [8.2, "7.5 to 8.8", "7.0 to 10.2"], "spread": [3.0, 3.0, 2.5]}}, "at_250_C": {"the inhibitor": "By r²SCAN+rVV10, on Ru(0001) the inhibitor stays unless it decomposes, and on SiOCH it doesn't stay. On Ru(0001) no rate is given for the layer's loss by heat or H₂. The film's own surface is like Ru(0001), so in this model further doses of the inhibitor would fare on the film as they do there.", "without the inhibitor": "By r²SCAN+rVV10, on Ru(0001) the precursor binds by 4.2 eV and stays, and is assumed to be taken up at every collision, which is an upper limit, as any barrier on its way in is left out. On Ru(0001) its bound state already has a bond far longer than in the gas, and so is partly reacted. On SiOCH the precursor is taken up by reacting (O–H* + Ru(tmm)(CO)₃ → O–Ru(CO)₃(tmm·H)*), at about 10^-6 s⁻¹. On SiOCH that reaction may have an easier way than the one that is given, so the rate may be too low. Its calculated uptake is at least tenfold faster on Ru(0001) by all 3 methods."}}, "run_times": {"about": "Measured hours of all the calculations that this pair draws on, most of which other records share. A card is a GPU.", "programs": ["dft", "dft", "PET-MAD-S 1.6.0", "dft-python", "simple-dftd3 1.7"], "r²SCAN+rVV10": {"core_hours": 1122.46}, "rev-vdW-DF2": {"core_hours": 150.17}, "optB88-vdW": {"core_hours": 189.76}, "HSE06-D3(BJ)": {"core_hours": 39.15, "card_hours": 0.05}, "ωB97M-V": {"core_hours": 243.99, "card_hours": 0.11}, "searches, and other runs": {"core_hours": 405.98, "card_hours": 0.2}}}